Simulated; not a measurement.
{"material": "amorphous SiO₂/largely crystalline HfO₂ with an oxide layer of 75% P and 25% Pr", "family": "dipole layers between amorphous silica and largely crystalline hafnia", "design": {"dopant": "P", "codopant": "Pr", "share": 25}, "added_cations_1e14_per_cm2": {"P": 5.44, "Pr": 1.81}, "method": "Learned potentials made this structure. NEP89 quenched the two films, and PET-MAD relaxed them, and then, with every mass set to 25 u, melted the middle of the stack at 5000 K, held it at 3200 K for 4.5 ps, cooled it to 1400 K in 9 ps and then to 100 K, and relaxed it. r²SCAN in our DFT code at 500 eV (PAW, Γ point, dipole correction) then relaxed it for up to 12 steps, towards 0.12 eV/Å. Atoms tagged 0 stayed where the potentials put them, and those tagged 2 moved as one body. The undoped stacks' and crystalline oxides' values were calculated beforehand in our DFT code, with the same PAW files. A threshold shift is the vacuum step of a blank, which is the same stack with a layer of HfO₂, less this stack's. The learned potential is poor for open 4f shells, so it melted La in place of Pr, and only the DFT relaxation tells the two apart. There Pr is trivalent, with its 4f electrons held in the core, so their levels are left out of the gap. In trials with P alone, no chain of bonds joined the silica to the hafnia in 3 of 16 cells. The shift of such a cell is that of two separate faces with the oxide between them, and not of a bonded gate stack.", "check_against_measurements": "This method missed its check: for six elements, differences between mean shifts were 0.32 V off, where 0.25 was allowed and predicting no change gives 0.44. That supports a large change's direction, and not its size. The other quantities are unchecked. No measured shift was compared for P. No measured shift was compared for Pr.", "limits": "There is no silicon channel, gate metal or fixed charge, and the layer was put at the interface by hand. The potentials have no explicit long-range electrostatics. PET-MAD's energies favour large dipoles more than r²SCAN's do, so it probably exaggerates differences between layers. The slab's free faces can set its gap. The melt's height is fixed by an assumed volume for each oxide, which the added thickness mostly repeats.", "note": "This is one small glass. Its step scatters from glass to glass by 0.6 to 1.2 V, depending on the layer, so only the mean of many is a prediction. A state's shares are as our DFT code divides it among the atoms, and another division would give other shares.", "caution": "Some of these results are doubtful; see the notes after them.", "zero_of_the_shifts": "The blank only adds HfO₂ to HfO₂, which should shift nothing, yet its vacuum step lies 0.26 ± 0.05 V from that of the stack with no layer, for an unknown cause. So the zero of these shifts is unsure by about that much, and those from the blank were mostly more negative than the measured ones.", "threshold_shift_of_all_cells_V": {"mean": -0.481, "standard_error": 0.098, "cells": 127, "mean_from_the_stack_with_no_layer": -0.208}, "r2SCAN": {"vacuum_step_hafnia_less_silica_eV": -3.753, "slab_gap_eV": 0.311, "highest_filled_state_shares": {"Si": 0.06, "O": 0.94, "Hf": 0.0, "Pr": 0.0, "P": 0.0}, "lowest_empty_state_shares": {"Si": 0.0, "O": 0.39, "Hf": 0.61, "Pr": 0.0, "P": 0.0}, "threshold_shift_V": 2.792, "largest_force_left_eV_per_angstrom": 0.906, "dopants": {"P": {"effective_coordination_number": 3.95, "oxygen_bond_angstrom": 1.535, "share_of_its_oxygens_on_Si": 0.12, "share_of_its_oxygens_on_Hf": 0.67}, "Pr": {"effective_coordination_number": 5.72, "oxygen_bond_angstrom": 2.399, "share_of_its_oxygens_on_Si": 0.0, "share_of_its_oxygens_on_Hf": 0.58}}, "Si_O_Si_bridges": 46, "oxygens_on_one_Si": 4, "O_O_bonds": 0}, "structure_from_the_learned_potentials": {"cell_angstrom": [10.5, 10.5, 30.0], "elements": "Si O Si O O Si Si O Si O O O O Si O Si O O O O Si O Si O O Si Si Si O O O O Si O O Si O O O Si O O O Si O Si O O O O O O O Si Si O O O O O O O Si Si Si O Si O O Si O O Hf Hf Hf Hf Hf O O O Hf Hf O Hf Hf O O O O O O Hf O O O O O O Hf Hf O Hf O O O O O O Hf O O O Hf O Hf O Hf Hf O O O O O Hf O Hf O O O O O Hf Hf O Hf Hf O O O O O O O O O O O O Pr Pr O O O O O O O P P O O P O P O O O P O P", "tags": "11110010100100000000010111100001010100101010001010110011000111111111001122212222211122112112121211111212111212122212112122121212122112212111212211111111111111111111111111", "positions_angstrom": [[7.278, 4.795, 9.025], [5.166, 2.458, 11.711], [1.308, 1.119, 11.386], [8.521, 7.014, 16.734], [0.617, 8.298, 5.653], [5.634, 7.336, 8.333], [5.5, 4.022, 11.277], [6.863, 6.361, 8.783], [10.455, 9.283, 11.8], [8.092, 10.269, 7.729], [0.619, 5.64, 5.788], [5.077, 8.164, 9.614], [3.835, 1.949, 5.162], [0.667, 4.243, 6.618], [4.625, 6.351, 7.507], [8.202, 0.136, 6.134], [4.425, 3.103, 7.404], [7.179, 9.641, 5.322], [0.771, 4.534, 8.217], [8.822, 2.155, 8.363], [4.677, 1.736, 8.242], [5.908, 4.135, 9.736], [8.435, 2.931, 6.996], [2.591, 9.039, 9.526], [6.752, 4.453, 12.229], [3.157, 6.095, 11.288], [4.053, 1.429, 11.131], [1.352, 7.004, 6.248], [7.817, 1.752, 6.011], [5.42, 7.312, 5.161], [9.778, 3.491, 6.296], [10.472, 9.192, 10.178], [3.579, 0.453, 5.805], [8.146, 2.18, 12.624], [2.006, 3.444, 6.186], [3.897, 8.845, 10.474], [9.753, 10.49, 5.654], [1.272, 7.04, 7.882], [3.542, 7.666, 11.547], [5.799, 8.831, 5.727], [4.283, 0.537, 17.688], [2.869, 7.014, 5.7], [2.655, 1.83, 11.888], [7.788, 0.97, 8.777], [6.238, 1.427, 8.566], [0.658, 9.84, 6.15], [8.536, 4.585, 9.937], [2.009, 0.063, 5.596], [0.213, 6.283, 10.228], [0.725, 9.852, 7.759], [8.084, 0.738, 10.357], [9.154, 10.126, 12.39], [3.978, 0.544, 7.383], [3.627, 3.347, 6.008], [0.372, 6.337, 11.822], [1.404, 0.824, 9.797], [5.976, 8.555, 7.32], [4.214, 4.76, 5.409], [7.401, 4.099, 7.519], [1.854, 5.857, 12.238], [0.025, 7.816, 12.419], [3.871, 1.874, 9.606], [7.478, 3.483, 13.255], [1.225, 5.878, 9.017], [8.904, 1.132, 11.691], [4.304, 5.044, 11.672], [1.194, 9.811, 9.264], [8.421, 4.361, 14.275], [4.566, 9.791, 5.244], [4.319, 6.324, 5.904], [10.373, 1.831, 11.58], [2.683, 5.792, 9.752], [6.834, 4.374, 23.307], [9.421, 2.62, 24.406], [4.171, 9.623, 24.399], [2.622, 7.754, 18.625], [9.424, 9.62, 24.403], [8.274, 0.874, 24.831], [5.425, 6.121, 22.823], [2.703, 6.122, 23.018], [1.587, 4.374, 23.31], [2.296, 4.245, 19.51], [1.334, 4.609, 21.212], [10.077, 2.3, 20.754], [9.42, 6.119, 24.405], [5.465, 4.376, 24.782], [7.772, 8.487, 18.59], [9.359, 4.407, 20.556], [0.215, 7.875, 24.772], [9.278, 8.188, 20.885], [3.345, 2.711, 18.489], [1.588, 7.874, 23.302], [6.526, 8.243, 21.154], [8.273, 4.374, 24.834], [6.741, 0.397, 14.312], [0.214, 4.369, 24.78], [9.832, 5.415, 12.67], [1.287, 0.896, 21.085], [0.389, 9.522, 20.732], [7.87, 9.59, 20.355], [3.948, 0.962, 20.505], [6.836, 7.868, 23.304], [0.916, 8.318, 17.473], [2.7, 2.625, 23.022], [2.76, 6.679, 16.487], [8.313, 6.92, 14.046], [3.963, 4.061, 20.674], [0.176, 2.616, 22.824], [5.327, 2.583, 20.663], [7.955, 6.119, 23.012], [6.506, 0.669, 21.16], [5.422, 2.631, 22.822], [6.838, 0.873, 23.304], [2.7, 9.624, 23.01], [7.993, 3.928, 19.103], [5.464, 0.875, 24.771], [4.835, 2.534, 17.142], [2.328, 1.051, 19.116], [8.274, 7.866, 24.831], [6.695, 4.137, 21.057], [7.95, 2.625, 23.017], [3.024, 7.877, 24.829], [9.276, 0.4, 21.056], [4.171, 2.625, 24.408], [9.298, 4.377, 17.604], [1.585, 0.873, 23.304], [1.326, 0.356, 17.399], [3.024, 0.872, 24.83], [6.022, 3.084, 18.764], [0.173, 9.624, 22.818], [5.465, 7.874, 24.775], [4.766, 9.637, 20.874], [10.496, 5.772, 17.168], [3.024, 4.376, 24.839], [4.173, 6.124, 24.408], [10.442, 6.216, 20.749], [5.423, 9.619, 22.815], [3.695, 5.637, 18.467], [1.309, 7.75, 21.204], [1.272, 6.095, 19.083], [0.18, 6.118, 22.825], [1.006, 2.638, 19.351], [0.214, 0.868, 24.778], [7.947, 9.62, 23.022], [4.175, 8.565, 17.645], [4.309, 10.294, 11.162], [6.168, 9.572, 16.613], [3.941, 7.894, 20.267], [7.958, 9.035, 15.159], [5.365, 6.074, 20.404], [4.193, 4.395, 16.344], [8.636, 2.169, 19.393], [6.346, 2.916, 14.246], [9.476, 6.65, 18.87], [1.811, 4.53, 17.202], [10.036, 9.918, 18.827], [2.168, 9.537, 19.508], [8.136, 7.083, 18.21], [6.12, 1.577, 15.011], [7.098, 6.026, 18.654], [1.243, 10.19, 12.2], [3.159, 5.314, 16.981], [10.295, 5.76, 15.135], [5.146, 9.74, 17.691], [9.785, 9.817, 16.296], [6.687, 1.879, 16.435], [4.603, 1.613, 15.268], [0.259, 9.749, 17.456], [5.811, 9.816, 19.11], [9.194, 5.701, 14.063]]}, "structure_after_r2SCAN": {"cell_angstrom": [10.5, 10.5, 30.0], "elements": "Si O Si O O Si Si O Si O O O O Si O Si O O O O Si O Si O O Si Si Si O O O O Si O O Si O O O Si O O O Si O Si O O O O O O O Si Si O O O O O O O Si Si Si O Si O O Si O O Hf Hf Hf Hf Hf O O O Hf Hf O Hf Hf O O O O O O Hf O O O O O O Hf Hf O Hf O O O O O O Hf O O O Hf O Hf O Hf Hf O O O O O Hf O Hf O O O O O Hf Hf O Hf Hf O O O O O O O O O O O O Pr Pr O O O O O O O P P O O P O P O O O P O P", "tags": "11110010100100000000010111100001010100101010001010110011000111111111001122212222211122112112121211111212111212122212112122121212122112212111212211111111111111111111111111", "positions_angstrom": [[7.274, 4.773, 9.071], [5.025, 2.327, 11.707], [1.159, 0.935, 11.496], [7.65, 6.072, 16.808], [0.617, 8.298, 5.653], [5.634, 7.336, 8.333], [5.405, 3.892, 11.291], [6.863, 6.361, 8.783], [10.347, 9.035, 11.783], [8.092, 10.269, 7.729], [0.619, 5.64, 5.788], [5.042, 8.128, 9.623], [3.835, 1.949, 5.162], [0.667, 4.243, 6.618], [4.625, 6.351, 7.507], [8.202, 0.136, 6.134], [4.425, 3.103, 7.404], [7.179, 9.641, 5.322], [0.771, 4.534, 8.217], [8.822, 2.155, 8.363], [4.677, 1.736, 8.242], [5.852, 4.112, 9.782], [8.435, 2.931, 6.996], [2.541, 8.97, 9.538], [6.538, 4.137, 12.457], [3.1, 6.0, 11.298], [3.911, 1.314, 11.105], [1.352, 7.004, 6.248], [7.817, 1.752, 6.011], [5.42, 7.312, 5.161], [9.778, 3.491, 6.296], [10.45, 8.96, 10.163], [3.579, 0.453, 5.805], [7.829, 1.697, 12.71], [2.006, 3.444, 6.186], [3.837, 8.753, 10.477], [9.753, 10.49, 5.654], [1.272, 7.04, 7.882], [3.514, 7.566, 11.563], [5.799, 8.831, 5.727], [3.607, -0.497, 17.753], [2.869, 7.014, 5.7], [2.529, 1.659, 11.928], [7.788, 0.97, 8.777], [6.238, 1.427, 8.566], [0.658, 9.84, 6.15], [8.434, 4.552, 10.063], [2.009, 0.063, 5.596], [0.179, 6.148, 10.253], [0.725, 9.852, 7.759], [8.065, 0.629, 10.324], [9.013, 9.834, 12.306], [3.978, 0.544, 7.383], [3.627, 3.347, 6.008], [0.281, 6.123, 11.847], [1.228, 0.696, 9.902], [5.976, 8.555, 7.32], [4.214, 4.76, 5.409], [7.401, 4.099, 7.519], [1.798, 5.732, 12.249], [-0.126, 7.578, 12.45], [3.79, 1.786, 9.584], [7.229, 3.019, 13.338], [1.201, 5.866, 9.012], [8.784, 0.863, 11.733], [4.227, 4.933, 11.71], [1.121, 9.702, 9.278], [8.334, 3.844, 14.22], [4.566, 9.791, 5.244], [4.319, 6.324, 5.904], [10.222, 1.633, 11.789], [2.656, 5.767, 9.754], [5.744, 3.158, 23.496], [8.332, 1.405, 24.595], [3.081, 8.407, 24.588], [1.883, 6.597, 18.839], [8.334, 8.404, 24.592], [7.185, -0.342, 25.02], [4.335, 4.906, 23.012], [1.614, 4.907, 23.207], [0.498, 3.158, 23.499], [1.428, 3.094, 19.716], [0.281, 3.363, 21.371], [9.123, 1.168, 20.829], [8.331, 4.903, 24.594], [4.376, 3.16, 24.971], [6.867, 7.298, 18.846], [8.382, 3.253, 20.396], [-0.875, 6.66, 24.961], [8.321, 6.998, 21.054], [2.549, 1.566, 18.679], [0.498, 6.658, 23.491], [5.522, 7.015, 21.369], [7.184, 3.158, 25.023], [6.808, -0.05, 14.981], [-0.876, 3.153, 24.969], [9.852, 5.112, 12.769], [0.302, -0.281, 21.272], [-0.552, 8.35, 20.912], [6.873, 8.365, 20.618], [3.029, -0.165, 20.717], [5.747, 6.652, 23.493], [0.175, 7.151, 17.677], [1.611, 1.41, 23.211], [1.932, 5.526, 16.748], [8.084, 6.392, 14.054], [3.039, 2.932, 20.883], [-0.914, 1.4, 23.013], [4.429, 1.456, 20.874], [6.866, 4.904, 23.201], [5.509, -0.532, 21.376], [4.332, 1.416, 23.012], [5.748, -0.342, 23.493], [1.611, 8.408, 23.2], [7.314, 2.674, 18.646], [4.374, -0.341, 24.96], [4.142, 1.505, 17.384], [1.486, -0.08, 19.328], [7.185, 6.65, 25.02], [5.677, 2.958, 21.444], [6.86, 1.409, 23.206], [1.934, 6.661, 25.018], [8.292, -0.768, 21.147], [3.082, 1.409, 24.597], [8.709, 3.351, 17.436], [0.495, -0.343, 23.493], [0.71, -0.864, 17.567], [1.934, -0.344, 25.019], [5.194, 2.062, 19.036], [-0.917, 8.409, 23.007], [4.375, 6.658, 24.964], [3.73, 8.438, 21.026], [9.9, 4.848, 17.262], [1.934, 3.161, 25.028], [3.083, 4.908, 24.597], [9.476, 5.015, 20.86], [4.334, 8.403, 23.004], [2.923, 4.488, 18.688], [0.315, 6.565, 21.396], [0.476, 4.963, 19.304], [-0.91, 4.903, 23.014], [0.168, 1.468, 19.525], [-0.875, -0.348, 24.967], [6.857, 8.405, 23.211], [3.332, 7.522, 17.764], [4.224, 10.196, 11.188], [5.449, 8.512, 16.81], [3.087, 6.581, 20.468], [7.278, 8.16, 15.317], [4.659, 4.821, 20.521], [3.435, 3.302, 16.556], [7.892, 0.975, 19.306], [6.232, 2.4, 14.496], [8.708, 5.592, 18.918], [1.048, 3.376, 17.427], [9.363, 8.797, 18.977], [1.487, 8.382, 19.836], [7.332, 5.974, 18.29], [6.013, 1.151, 15.359], [6.375, 4.807, 18.692], [1.106, 9.971, 12.251], [2.382, 4.164, 17.215], [9.959, 5.263, 15.298], [4.362, 8.649, 17.826], [9.13, 8.722, 16.458], [6.253, 1.627, 16.846], [4.512, 0.901, 15.478], [-0.424, 8.6, 17.616], [4.889, 8.656, 19.314], [9.032, 5.222, 14.063]]}, "notes_on_the_results": {"known_limit": "Where our DFT code holds a lanthanide's 4f shell in the core, it uses pslibrary's PAW files with an added f projector. That projector was set by agreement with VASP, so a repeat in VASP isn't wholly independent. "}, "run_times": ["melt and quench of 2 cells with the learned potential PET-MAD, 64 runs (170 atoms): 2,153 to 7,219 s each on 4 vCPUs (AMD EPYC, Intel Xeon).", "r²SCAN relaxation in our DFT code, 128 runs (170 atoms): 154 to 1,458 s each on 16 vCPUs (AMD EPYC, Intel Xeon).", "HSE06 single point in our DFT code, 4 runs (170 atoms): 589 to 889 s each on 16 vCPUs (AMD EPYC, Intel Xeon)."]}